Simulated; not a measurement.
{"formula": "Ba2SrB6O12", "space_group": "R-3c", "property": "Seebeck coefficient against doping and temperature", "of": {"carriers": "holes"}, "method": {"name": "Boltzmann equation at a constant relaxation time, on r²SCAN's bands with spin–orbit coupling", "program": "The DFT code and BoltzTraP2 26.3.1", "known_error": "In our only tests with gaps over 1 eV in r²SCAN, on three oxides and TiCoSb, whose gaps reach 2.2 eV, it fell short of all 14 measured coefficients, typically by a third. Our checks add no k-points between the lines that a note describes, so a value can occasionally be off by several times what they show, above all where many bands cross near an edge, as in a supercell."}, "notes": ["Each mass is that of one parabolic band with as many holes and the same conductivity or Seebeck coefficient.", "While one sign of carrier conducts, the coefficient depends on how the relaxation time changes with energy, and not on its length. The second set of values has scattering in proportion to the density of states, which in doped crystals missed measurements by more, nearly always falling short, and sometimes had the wrong sign.", "The highest power factor is sought among the dopings of 10¹⁷ to 10²¹ per cm³ that give the coefficient the carriers' own sign, and leave the Fermi level within 0.5 eV of the gap.", "Doping only moves the Fermi level in the static crystal's bands, which is crude at 10²¹ per cm³. Phonon drag and polarons are left out, and whether the crystal can be so doped or so heated isn't calculated.", "The remaining notes are on the crystal's structure and ground state.", "The gap in r²SCAN is typically 20 to 30% too narrow, by our tests."], "caution": "Some of these results are doubtful; see the notes after them.", "values": {"net_doping_per_cm3": [1e+18, 1e+19, 1e+20, 1e+21], "seebeck_coefficient_microvolt_per_K": {"300 K": [720, 522, 322, 118], "600 K": [756, 557, 358, 154], "900 K": [777, 578, 380, 177]}, "seebeck_coefficient_with_scattering_by_density_of_states_microvolt_per_K": {"300 K": [713, 514, 315, 111], "600 K": [750, 552, 353, 149], "900 K": [774, 576, 377, 175]}, "seebeck_coefficient_by_axis_microvolt_per_K": {"a": {"300 K": [720, 521, 322, 118], "600 K": [755, 556, 357, 153], "900 K": [775, 577, 378, 175]}, "c": {"300 K": [741, 542, 344, 147], "600 K": [807, 609, 410, 214], "900 K": [842, 644, 446, 248]}}, "conductivity_over_relaxation_time_1e18_per_ohm_m_s": {"300 K": [0.0092, 0.092, 0.92, 8.5], "600 K": [0.007, 0.07, 0.7, 6.3], "900 K": [0.0053, 0.053, 0.52, 4.7]}, "conductivity_over_relaxation_time_by_axis_1e18_per_ohm_m_s": {"a": {"300 K": [0.014, 0.14, 1.4, 13], "600 K": [0.01, 0.1, 1.0, 9.2], "900 K": [0.0077, 0.077, 0.76, 6.8]}, "c": {"300 K": [0.00039, 0.0039, 0.04, 0.4], "600 K": [0.0004, 0.004, 0.04, 0.4], "900 K": [0.00039, 0.0039, 0.039, 0.39]}}, "fermi_level_below_the_valence_band_top_eV": {"300 K": [-0.17, -0.11, -0.05, 0.03], "600 K": [-0.37, -0.25, -0.13, 0.0], "900 K": [-0.6, -0.42, -0.24, -0.04]}, "conductivity_mass_in_electron_masses": {"300 K": [3.1, 3.1, 3.1, 3.3], "600 K": [4.0, 4.0, 4.0, 4.5], "900 K": [5.3, 5.3, 5.4, 6.0]}, "seebeck_mass_in_electron_masses": {"300 K": [5.8, 5.8, 5.6, 4.4], "600 K": [3.8, 3.8, 3.8, 3.2], "900 K": [3.0, 3.0, 3.0, 2.6]}, "highest_power_factor_over_relaxation_time_1e10_W_per_m_K2_s": {"300 K": 15, "600 K": 16, "900 K": 15}, "doping_at_that_power_factor_per_cm3": {"300 K": 5e+20, "600 K": 6e+20, "900 K": 8e+20}, "seebeck_coefficient_at_that_power_factor_microvolt_per_K": {"300 K": 188, "600 K": 196, "900 K": 198}, "gap_of_these_bands_eV": 5.36}, "structure": {"cell": {"a": 7.206, "c": 37.129}, "sites": [["Ba", "12c", 0, 0, 0.148], ["Sr", "6a", 0, 0, 0.25], ["B", "36f", 0.0398, 0.2146, 0.4599], ["O", "36f", 0.0063, 0.2612, 0.7954], ["O", "36f", 0.0381, 0.2077, 0.5412]], "relaxed_in": "r²SCAN", "starting_structure": "a guess, made by putting other elements into another crystal's structure, and relaxing or resizing it with learned potentials"}, "ground_state": {"method": "r²SCAN", "program": "dft", "energy_above_hull_meV_per_atom": 2, "magnetic_order": "none"}, "notes_on_the_results": {"notes": ["The bands have a gap of 5.36 eV, against a gap of 5.37 eV without spin–orbit coupling.", "The sums count the calculated bands' states within 1.2 eV of the band edges, with BoltzTraP2's limit on the Fermi function's argument (fd._FD_XMAX) set to 60. For the second set, our script finds the mean squared velocity at each energy in bins of 0.005 meV, on up to eight randomly shifted k-meshes.", "BoltzTraP2 interpolated the bands from 162 k-points that symmetry leaves distinct, and misses further points near the edges by about 2 meV. The crystal's lattice planes lie up to 12.4 Å apart, so each k-point near a band edge was put on a line of 12 across the zone, at right angles to those planes. As a check, the sums were repeated with lines of half as many, and with a Fourier series that is smoother from one line to the next, each time with other random shifts. That changes the given tables of Seebeck coefficients and conductivities by 4% or less, with a coefficient's size taken as at least 86 μV/K and at most 500.", "The values without an axis are for grains of all orientations side by side. It can conduct under 5% as well along c as it does at best, so the coefficient there is of little use."]}, "run_times": {"this_property": ["r²SCAN+SOC single point with band energies, 3 runs (42 atoms, 25 k-points): from 18 s (bands at 23 k-points) to 2.0 min (bands at 76 k-points) on 16 vCPUs, summing to 2.8 min.", "r²SCAN+SOC single point with band energies (42 atoms, 25 k-points, bands at 97 k-points): 4.3 min on 16 vCPUs (Intel Xeon).", "BoltzTraP2, band interpolation and Boltzmann transport, 3 runs (42 atoms, 23 bands): from 26 s (162 irreducible k-points) to 30 s (114 irreducible k-points) on 4 vCPUs (AMD EPYC), summing to 84 s.", "Together these used 2.0 vCPU-hours."]}}